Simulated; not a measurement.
{"formula": "Hf4GaC2As", "space_group": "P-6m2", "property": "relaxed structure and formation energy", "method": {"name": "r²SCAN", "program": "dft", "known_error": "On alloys and other crystals with few anions or none in our tests, it missed measured formation enthalpies by 0.05 eV per atom and volumes by 1.5% on average. Its competing phases and elements may have used any of our builds. Put on one zero, their energies agreed within 0.13 meV per atom in nine of ten, but about one magnetic run in fifty ended in another state."}, "notes": ["A learned potential took the relaxation's first steps, and DFT finished it. No distortion of lower symmetry was looked for, except any that an order of spins or orbitals brings, so the crystal may be unstable against one.", "The values with spin–orbit coupling rest on a further run, with no atom moved. All the others leave it out.", "The hull is built from a list of measured and predicted phases of these elements, in the same method. Most of those were relaxed by a learned potential and then loosely by DFT, which in a few left the potential's cell as it was.", "In our tests the cohesive energies of 22 transition metals missed by 0.4 eV per atom on average, and a compound carries its elements' errors in proportion.", "The states at the Fermi level are averaged over about 0.1 eV.", "A label such as Hf1 counts that element's sites, in the structure's order.", "Our list of phases has no other structure of this formula, so none was compared."], "structure": {"cell": {"a": 3.356, "c": 13.137}, "sites": [["Hf", "2g", 0, 0, 0.355], ["Hf", "2h", "1/3", "2/3", 0.1665], ["Ga", "1a", 0, 0, 0], ["C", "2i", "2/3", "1/3", 0.2604], ["As", "1d", "1/3", "2/3", 0.5]], "relaxed_in": "r²SCAN", "before_relaxation": {"source": "a calculated one from the Open Quantum Materials Database", "space_group": "P-6m2", "cell": {"a": 3.349, "c": 13.313}, "sites": [["Hf", "2g", 0, 0, 0.3529], ["Hf", "2h", "1/3", "2/3", 0.167], ["Ga", "1a", 0, 0, 0], ["C", "2i", "2/3", "1/3", 0.2593], ["As", "1d", "1/3", "2/3", 0.5]]}}, "values": {"formation_energy_eV_per_atom": -0.957, "energy_above_hull_meV_per_atom": 47, "cohesive_energy_eV_per_atom": 6.76, "band_gap_eV": 0.0, "states_at_fermi_level_per_eV_per_atom": 0.38, "unenhanced_sommerfeld_coefficient_mJ_per_K2_per_mol_of_atoms": 0.89, "density_g_per_cm3": 11.44, "volume_Å3_per_atom": 16.02, "magnetic_order": "none", "formation_energy_with_spin_orbit_eV_per_atom": -0.957, "band_gap_with_spin_orbit_eV": 0.0, "states_at_fermi_level_with_spin_orbit_per_eV_per_atom": 0.38, "dimensions_of_bonding": 3, "is_polar": false, "nearest_neighbours_Å": {"Hf–C": 2.3, "Hf–As": 2.72, "Hf–Ga": 2.92}, "neighbours": {"Hf1": "3 C at 2.30 Å, 3 As at 2.72 Å and 9 Hf (3 at 3.14 and 6 at 3.36 Å) [HfC₃As₃ octahedron, angles 76 to 94°]", "Hf2": "3 C at 2.30 Å, 3 Ga at 2.92 Å and 9 Hf (3 at 3.14 and 6 at 3.36 Å)", "Ga": "6 Hf at 2.92 Å", "C": "6 Hf at 2.30 Å", "As": "6 Hf at 2.72 Å"}, "shortest_distances_of_other_pairs_Å": {"Ga–Ga": 3.36}, "lowest_mixture_of_other_formulas": [{"formula": "Hf3GaC2", "space_group": "P6_3/mmc", "share_of_atoms": 0.75, "formation_energy_eV_per_atom": -0.954, "structure_is_from": "Alexandria"}, {"formula": "HfAs", "space_group": "P6_3/mmc", "share_of_atoms": 0.25, "formation_energy_eV_per_atom": -1.151, "structure_is_from": "the Materials Project"}], "energy_above_that_mixture_meV_per_atom": 47}, "notes_on_the_results": {"notes": ["Through its 3 C and 3 As, Hf1 shares a face with 1 Hf, edges with 9 Hf, and corners with 9 Hf (Hf–C/As–Hf 138 to 180°). Through its 3 C, Hf2 shares edges with 3 Hf, and corners with 9 Hf (Hf–C–Hf 94 to 180°). That count leaves out Ga.", "The formation energy is relative to hcp Hf, α-Ga, graphite and black As (not its usual form).", "No lower state came from starting with parallel spins."]}, "run_times": {"relaxation_and_ground_state": ["The learned potential PET-MAD, first guess at the structure, which DFT may not use (8 atoms): 12 s on 4 vCPUs (AMD EPYC).", "r²SCAN single point, 5 runs (8 atoms): from 10 s (363 k-points, light settings) to 23 s (900 k-points) on 4 vCPUs (AMD EPYC), summing to 80 s.", "r²SCAN relaxation (8 atoms, 363 k-points, 7 steps): 23 s on 4 vCPUs (AMD EPYC).", "r²SCAN relaxation (8 atoms, 900 k-points, 5 steps): 16 s on 16 vCPUs (AMD EPYC).", "r²SCAN single point with band energies (8 atoms, 432 k-points, bands at 150 k-points): 32 s on 4 vCPUs (AMD EPYC).", "r²SCAN single point with density of states (8 atoms, 243 k-points, 1,944-point k-mesh for the density of states): 24 s on 4 vCPUs (AMD EPYC).", "r²SCAN+SOC single point with density of states (8 atoms, 243 k-points, 1,944-point k-mesh for the density of states): 25 s on 16 vCPUs (AMD EPYC).", "Together these used 22 vCPU-minutes."]}}